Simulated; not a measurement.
{"formula": "Ba5In4Te4S7", "space_group": "Imm2", "property": "relaxed structure and ground state", "method": {"name": "BEEF-vdW", "program": "VASP 6.6.1", "in_general": "The crystal is relaxed with density functional theory in VASP, a plane-wave PAW code, using BEEF-vdW, a nonlocal van der Waals functional that was trained on molecules, solids and surfaces, with spin. DFT starts from a learned potential's guess (PET-MAD or PET-OMat) where that lies near the starting structure, and from the starting structure too where the guess goes far. A few collinear magnetic orders are tried wherever a moment survives, and the relaxation keeps the starting symmetry unless such an order lowers it. All this is at 0 K, for perfectly ordered crystals, without zero-point energy, spin–orbit coupling or a Hubbard U. VASP gives the energies, forces and stresses, and our own optimiser moves the atoms and the cell, with the stress corrected for the finite cutoff.", "caveats": ["Spin–orbit coupling, which is left out, may narrow this gap. In our tests on 257 tellurides, pooled over methods from PBE and r²SCAN to hybrids and G₀W₀, it took 0.2 eV off the gap in the median, and up to 0.6."]}, "structure": {"cell": {"a": 4.449, "b": 40.026, "c": 7.508}, "sites": [["Ba", "2a", 0, 0, 0], ["Ba", "4d", 0, 0.1134, 0.1495], ["Ba", "4d", 0, 0.1831, 0.649], ["In", "4d", 0, 0.3021, 0.6255], ["In", "4d", 0, 0.4466, 0.0067], ["Te", "4d", 0, 0.0887, 0.6477], ["Te", "4d", 0, 0.2402, 0.0522], ["S", "2b", 0, 0.5, 0.1833], ["S", "4d", 0, 0.3413, 0.8792], ["S", "4d", 0, 0.3478, 0.3975], ["S", "4d", 0, 0.4477, 0.6734]], "relaxed_in": "BEEF-vdW", "starting_structure": "a measured one from the Crystallography Open Database", "before_relaxation": {"space_group": "Imm2", "cell": {"a": 4.376, "b": 39.11, "c": 7.345}, "sites": [["Ba", "2a", 0, 0, 0], ["Ba", "4d", 0, 0.1141, 0.1521], ["Ba", "4d", 0, 0.1851, 0.652], ["In", "4d", 0, 0.3017, 0.6329], ["In", "4d", 0, 0.4457, 0.0138], ["Te", "4d", 0, 0.0891, 0.6554], ["Te", "4d", 0, 0.2405, 0.0737], ["S", "2b", 0, 0.5, 0.1836], ["S", "4d", 0, 0.3414, 0.8857], ["S", "4d", 0, 0.3464, 0.3995], ["S", "4d", 0, 0.4477, 0.6741]]}}, "values": {"volume_Å3_per_atom": 33.42, "density_g_per_cm3": 4.67, "formation_energy_eV_per_atom": -1.368, "band_gap_eV": 1.23, "least_direct_gap_eV": 1.23, "magnetic_order": "none"}, "measured": ["Measured at an unlisted temperature: a = 4.376 Å, b = 39.110 Å and c = 7.345 Å (Tan et al., Dalton Transactions, 2015; COD 7034476). The relaxed volume is 6.4% larger. In the measured cell, the relaxed fractional coordinates put every atom within 0.12 Å of its measured place."], "notes_on_the_results": {"notes": ["Relaxed Ba₅In₄Te₄S₇: space group Imm2, 20 atoms in the primitive cell, 33.42 Å³ per atom, 4.67 g/cm³", "Neighbours: Ba1 has 6 S (2 at 3.26 and 4 at 3.32 Å), 2 Te at 4.43 Å and 2 Ba at 4.45 Å. Ba2 has 6 S (4 at 3.31 and 2 at 3.35 Å) and 2 Te at 3.87 and 3.89 Å. Ba3 has 4 S at 3.16 Å and 4 Te (1 at 3.78, 1 at 3.79 and 2 at 3.86 Å). In1 has 2 S at 2.47 and 2.50 Å (94° apart) and 2 Te at 2.85 Å [InS₂Te₂, with angles of 94, 103, 108 and 122°]. In2 has 2 S at 2.50 and 2.52 Å (121° apart) and 2 Te at 2.84 Å [InS₂Te₂ tetrahedron, angles 103 to 121°]. Te1 has 2 In at 2.84 Å (103° apart) and 4 Ba (3 at 3.78 to 3.89 and 1 at 4.43 Å). Te2 has 2 In at 2.85 Å (103° apart) and 3 Ba (1 at 3.79 and 2 at 3.86 Å). S1 has 2 In at 2.52 Å (116° apart) and 2 Ba at 3.26 Å. S2, S3 and S4 have 1 In at 2.47 to 2.50 Å and 4 Ba at 3.16 to 3.35 Å.", "Formation energy: −1.368 eV per atom, from bcc Ba (space group Im-3m), tetragonal In (space group I4/mmm), trigonal Te (space group P3_121) and orthorhombic S₈ (space group Fddd).", "Magnetism: no moments survive from a start with parallel spins.", "Band gap (BEEF-vdW): 1.23 eV, direct, at Γ. The valence bands are as high at the zone-boundary point k = (0, 1, 0), to within 0.01 eV. Spin–orbit coupling, which is left out, may narrow this gap. In our tests on 257 tellurides, pooled over methods from PBE and r²SCAN to hybrids and G₀W₀, it took 0.2 eV off the gap in the median, and up to 0.6. Here k is in the reciprocal axes of the conventional cell."]}, "run_times": {"this_calculation": ["VASP, BEEF-vdW single point, 2 runs (20 atoms): 2.5 min (15 k-points, spin-polarised, light settings) and 3.0 min (48 k-points) on 32 vCPUs (AMD EPYC).", "The learned potential PET-OMat, finite-difference Hessian to precondition DFT's relaxation (20 atoms): 8 s on 4 vCPUs (AMD EPYC).", "VASP, BEEF-vdW relaxation (20 atoms, 15 k-points, 4 steps): 7.9 min on 32 vCPUs (AMD EPYC).", "VASP, BEEF-vdW single point with band energies (20 atoms, 15 k-points, bands at 46 k-points): 5.3 min on 32 vCPUs (AMD EPYC).", "Together these used 9.9 vCPU-hours."]}}